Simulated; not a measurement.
{"formula": "NaCoO2", "space_group": "P6_3/mmc", "property": "effective masses", "method": {"name": "r²SCAN+U without spin–orbit coupling or phonons, as the bare bands' conductivity masses, averaged over each edge's carriers at 300 K", "program": "The DFT code and BoltzTraP2 26.3.1"}, "notes": ["A carrier's mass is the harmonic mean over directions.", "The distance to the next band is the least at one k-point, among the states within 0.1 eV of the edge.", "Coordinates of k are in the reciprocal axes of the conventional cell.", "The remaining notes are on the crystal's structure and ground state.", "A real form can lie above another if it is made at high pressure or temperature. DFT can also misrank two forms, as r²SCAN puts rutile above anatase, and hcp Co above bcc.", "In a compound of low-spin Fe, Co or Ni without moments, the gap in r²SCAN+U can be too wide as well as too narrow."], "caution": "Some of these results are doubtful; see the notes after them.", "structure": {"cell": {"a": 2.874, "c": 10.458}, "sites": [["Na", "2c", "1/3", "2/3", 0.25], ["Co", "2a", 0, 0, 0], ["O", "4f", "1/3", "2/3", 0.5951]], "relaxed_in": "r²SCAN+U (U = 2.3 eV on Co)", "starting_structure": "a calculated one from the Materials Project"}, "values": {"electron_mass_mₑ": 1.3, "electron_masses_by_direction_mₑ": {"in the ab plane": 1.1, "along c": 1.8}, "electron_density_of_states_mass_mₑ": 4.2, "effective_density_of_conduction_states_at_300_K_per_cm3": 2.2e+20, "conduction_bottom_at": "near k = (0.26, 0, 0)", "distance_to_the_next_conduction_band_eV": 0.19, "hole_mass_mₑ": 3.3, "hole_masses_by_direction_mₑ": {"in the ab plane": 3.5, "along c": 3.0}, "hole_density_of_states_mass_mₑ": 11, "effective_density_of_valence_states_at_300_K_per_cm3": 8.6e+20, "valence_top_at": "near k = (0.15, 0, 0)", "distance_to_the_next_valence_band_eV": 0.05}, "ground_state": {"method": "r²SCAN+U", "program": "dft", "energy_above_hull_meV_per_atom": 13, "magnetic_order": "none"}, "notes_on_the_results": {"notes": ["The remaining notes are on the crystal's structure and ground state.", "The crystal lies 13 meV per atom above another structure of this formula, one from the Materials Project in space group R-3m."], "on_the_method": {"known_error": "We have no test on bands as narrow as its holes', whose masses depend strongly on the functional and the U, and whose real carriers often hop as small polarons."}}, "run_times": {"this_property": ["r²SCAN+U single point with band energies, 7 runs (8 atoms, 676 k-points): from 8 s (bands at 2 k-points) to 18 s (bands at 320 k-points) on 4 vCPUs (AMD EPYC), summing to 86 s.", "BoltzTraP2, band interpolation and Boltzmann transport (8 atoms, 6 bands, 658 irreducible k-points): 2.1 min on 4 vCPUs (AMD EPYC).", "Together these used 14 vCPU-minutes."]}}